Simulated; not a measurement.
{"formula": "NbRh4Ga3", "space_group": "Pmma", "property": "electric field gradients and quadrupole couplings", "method": {"name": "r²SCAN", "program": "dft", "known_error": "In our tests on 74 crystals, 83 quadrupole couplings of various elements lay typically 10% from the measured ones, and within 25% four times in five, though small ones can be far off."}, "notes": ["The gradients are for atoms at rest. Vzz is the tensor's principal value of largest size. A coupling is the size of eQVzz/h, for the isotope's tabulated quadrupole moment Q (Stone, IAEA, INDC(NDS)-0833, 2021). A site's number counts its element's sites in the structure's order."], "caution": "Some of these results are doubtful; see the notes after them.", "structure": {"cell": {"a": 8.816, "b": 5.803, "c": 4.458}, "sites": [["Nb", "2a", 0, 0, 0], ["Rh", "4h", 0, 0.2543, 0.5], ["Rh", "4k", 0.25, 0.2574, 0.0625], ["Ga", "2b", 0, 0.5, 0], ["Ga", "2e", 0.25, 0, 0.5489], ["Ga", "2f", 0.25, 0.5, 0.5533]], "relaxed_in": "r²SCAN", "starting_structure": "a calculated one from the Alexandria database"}, "values": {"sites": {"Nb": {"Vzz_1e21_V_per_m2": 0.59, "asymmetry": 0.45, "isotope": "93Nb", "quadrupole_coupling_size_MHz": 4.56, "highest_NQR_line_MHz": 0.747}, "Rh1": {"Vzz_1e21_V_per_m2": 5.19, "asymmetry": 0.07}, "Rh2": {"Vzz_1e21_V_per_m2": 2.43, "asymmetry": 0.12}, "Ga1": {"Vzz_1e21_V_per_m2": 3.98, "asymmetry": 0.52, "Vzz_axis": "at 63° to its shortest bond (to Rh)", "isotope": "69Ga", "quadrupole_coupling_size_MHz": 16.5, "highest_NQR_line_MHz": 8.6}, "Ga2": {"Vzz_1e21_V_per_m2": 4.58, "asymmetry": 0.26, "Vzz_axis": "along b (towards a neighbouring Ga)", "isotope": "69Ga", "quadrupole_coupling_size_MHz": 19.0, "highest_NQR_line_MHz": 9.58}, "Ga3": {"Vzz_1e21_V_per_m2": 2.06, "asymmetry": 0.11, "Vzz_axis": "along b (towards a neighbouring Ga)", "isotope": "69Ga", "quadrupole_coupling_size_MHz": 8.5, "highest_NQR_line_MHz": 4.26}}}, "ground_state": {"method": "r²SCAN", "program": "dft", "energy_above_hull_meV_per_atom": 44, "magnetic_order": "none"}, "notes_on_the_results": {"notes": ["By Löwdin's projections, Ga1's p orbital along the axis of Vzz holds 0.71 electrons, and the two across it 0.81 each on average; Ga2's p orbital along the axis of Vzz holds 0.67 electrons, and the two across it 0.82 each on average; Ga3's p orbital along the axis of Vzz holds 0.70 electrons, and the two across it 0.75 each on average. These counts move charge from anions to cations, so they compare only between sites with like neighbours, and to about 0.03 electron. In our tests an imbalance of under 0.2 electron followed the gradient poorly.", "At Nb, Rh1 and Rh2, a coarser mesh of k-points may change the gradient by up to a quarter, or by 0.04 × 10²¹ V/m² where it is small."]}, "run_times": {"this_property": ["r²SCAN single point with electric field gradients, 2 runs (16 atoms): 18 s (378 k-points) and 33 s (800 k-points) on 16 vCPUs (Intel Xeon).", "r²SCAN single point (16 atoms, 378 k-points): 29 s on 16 vCPUs (Intel Xeon).", "Together these used 21 vCPU-minutes."]}}